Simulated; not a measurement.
{"formula": "CeO2", "space_group": "Fm-3m", "property": "a dopant's or impurity's charge states, levels and formation energy", "of": {"defect": "B on O's site"}, "series": ["Guests on O's site in CeO2 (Fm-3m)", "B on O's site in different crystals"], "results": {"r²SCAN": {"method": {"name": "r²SCAN supercell at one k-point, searched from several starting structures in PBEsol, corrected for its size, and set against HSE06's band edges", "program": "VASP 6.6.1 for the supercells and the alignment of the band edges, and our DFT code for the host's permittivities, gap in HSE06 and competing phases, with our own scripts for the search, the relaxations and the size correction", "known_error": "As it's run here, against 16 measured levels of s and p elements on a site (12 in Si or Ge), this method was 0.09 eV off on average, or 7% of the gap (34% at worst), where guessing mid-gap is 31% off. That passed our mark. It gave no value for 2 more. The tests of the method as it's run here weren't blind: the calculation, and our rules for which values count, were refined after results on those cases had been seen, though nothing was fitted to them. Formation energies were checked only for 8 interstitial 3d metals in Si, and were 0.43 eV (16%) from measured ones on average, and mostly too low.", "formation_energies": "They are VASP's, all lowered by 0.33 eV, which is our DFT code's difference from it on single points at a charge of +5, each with its own elements. That is because VASP's PAW files here are lighter. The codes' difference can change with the guest's valence and bonds, so at another charge most of that shift may not apply."}, "values": {"host_band_gap_in_HSE06_eV": 3.63, "stable_charges": [5, 4], "further_charges_may_be_stable": true, "transition_levels": [{"charges": "+5/+4", "above_valence_band_eV": null, "below_conduction_band_eV": null}], "formation_energy_with_fermi_level_at_valence_band_top_eV": {"+5": -10.1, "+4": null}, "formation_energy_with_fermi_level_in_mid_gap_eV": -1.03, "growth_for_these_energies": {"chemical_potentials_from_elements_at_0_K_eV": {"B": 0.0, "O": 0.0}}}, "bader_charges": {"method": "Bader's partition of r²SCAN's density in our DFT code, on VASP's structures and spins, in units of e. They are usually much smaller than formal charges.", "by_the_cell's_charge": {"+5": {"guest": 2.38, "atom_that_it_replaces": -1.2, "nearest_neighbours": [{"element": "O", "count": 3, "mean_charge": -1.47, "in_the_perfect_crystal": -1.2}]}}}, "second_code": {"method": "Our DFT code repeated the stable states in r²SCAN as single points on VASP's structures and spins, with its own PAW files and its own energies of the elements. It then searched each for a lower electronic state, with the spin free and the atoms held. The structures, the band edges, any change in a larger supercell and any hydrogen-like estimate are taken from the first calculation, so those aren't checked. For a localised carrier only the closed shell at its structure was repeated, since its energy is taken from that.", "formation_energy_from_the_elements_in_mid_gap": {"dft_eV": -1.03, "difference_as_percent": -47.3}, "search_by_charge": {"+5": "It found no state more than 0.05 eV lower."}}}, "HSE06": {"method": {"name": "HSE06 supercell at one k-point, with the atoms relaxed from where r²SCAN left them after a search in PBEsol, and also from where the other hybrid did, and corrected for its size", "program": "Our DFT code, after the semilocal runs in VASP 6.6.1, with our own scripts for the search, the relaxations and the size correction", "known_error": "As it's run here, against 18 measured levels of s and p elements on a site (13 in Si or Ge), this method was 0.08 eV off on average, or 9% of the gap (36% at worst), and mostly too high, where guessing mid-gap is 32% off. That passed our mark. The tests of the method as it's run here weren't blind: the calculation, and our rules for which values count, were refined after results on those cases had been seen, though nothing was fitted to them."}, "values": {"host_band_gap_eV": 3.63, "stable_charges": null, "transition_levels": [{"charges": "+5/+4", "above_valence_band_eV": null, "below_conduction_band_eV": null}, {"charges": "+4/+3", "above_valence_band_eV": null, "below_conduction_band_eV": null}, {"charges": "+3/+2", "above_valence_band_eV": null, "below_conduction_band_eV": null}, {"charges": "+2/+1", "above_valence_band_eV": null, "below_conduction_band_eV": null}, {"charges": "+1/0", "above_valence_band_eV": null, "below_conduction_band_eV": null}]}}, "DD-RSH-CAM": {"method": {"name": "DD-RSH-CAM supercell at one k-point, with the atoms relaxed from where r²SCAN left them after a search in PBEsol, and corrected for its size", "program": "Our DFT code, after the semilocal runs in VASP 6.6.1, with our own scripts for the search, the relaxations and the size correction", "known_error": "As it's run here, against 16 measured levels of s and p elements on a site (13 in Si or Ge), this method was 0.10 eV off on average, or 10% of the gap (42% at worst), and mostly too high, where guessing mid-gap is 31% off. That passed our mark. It gave no value for 2 more. The tests of the method as it's run here weren't blind: the calculation, and our rules for which values count, were refined after results on those cases had been seen, though nothing was fitted to them."}, "values": {"host_band_gap_eV": 5.13, "stable_charges": null, "transition_levels": [{"charges": "+5/+2", "above_valence_band_eV": null, "below_conduction_band_eV": null}, {"charges": "+2/-3", "above_valence_band_eV": null, "below_conduction_band_eV": null}]}}}, "formation_energy_from_the_elements_in_mid_gap": {"about": "The guest comes from its element at 0 K, and any atom that it replaces returns to its own, so no compound limits their chemical potentials. The Fermi level is in the middle of HSE06's gap, and each method has its own lowest charge there. The elements have r²SCAN's structures and magnetic orders in each method, but for weak moments and moves worth under 0.05 eV, and any change that r²SCAN found in a larger supercell is added in each. Unless it's noted otherwise, the r²SCAN and rev-vdW-DF2 values are VASP's, shifted by our DFT code's difference from it on single points in r²SCAN. The HSE06 value comes from the same code and supercells as its levels, with no dispersion forces. The rev-vdW-DF2 value comes from single points in VASP on r²SCAN's structures and spins, at each charge within 0.5 eV of the lowest in r²SCAN. HSE06's and rev-vdW-DF2's formation energies haven't been checked against measurements. The shift of VASP's values is 0.33 eV downwards.", "r²SCAN": {"program": "VASP, shifted towards our DFT code", "charge": 5, "energy_eV": -1.03}, "HSE06": {"program": "our DFT code", "charge": 5, "energy_eV": -2.59, "by_charge_with_fermi_level_at_valence_band_top_eV": {"+5": -11.66}}, "rev-vdW-DF2": {"program": "VASP, shifted towards our DFT code", "charge": 5, "energy_eV": -0.03}, "agreement": {"on_the_sign": "too near zero to tell", "spread_eV": 2.56, "spread_as_percent_of_the_mean_size": 210}}, "explaining_quantities": {"about": "These are for the first supercell, and the charges that came out stable, except those whose energy is only an estimate. Each functional relaxes from the last one's structure, and stops once it's predicted to gain under 8 meV more (16 in r²SCAN, after its first step), so distances may be a few hundredths of an Å off its own minimum, or still the last one's. One k-point can split bonds that should be equal, by as much as 6% for a soft centre in a narrow gap, and so a splitting of that size doesn't show a real distortion. A guest's move off its site may be false too. Orbitals are Kohn–Sham ones at the supercell's one k-point, which misses the band edges, and count from that functional's own valence-band top with no correction for the cell's charge, so they aren't transition levels. The nearest atoms needn't all be bonded.", "host_band_edges_on_r²SCAN's_structure_with_the_mean_potentials_aligned": {"r²SCAN": {"valence_band_top_eV": 0.0, "conduction_band_bottom_eV": 2.16}, "HSE06": {"valence_band_top_eV": -0.56, "conduction_band_bottom_eV": 3.07}}, "host_static_permittivity_in_r²SCAN_principal_values": [28.2, 28.2, 28.2], "r²SCAN": {"moments_and_shares": "within VASP's atomic spheres", "nearest_atoms_of_the_replaced_atom_Å": {"Ce": [2.35, 2.35, 2.35, 2.35], "O": [2.72, 2.72, 2.72, 2.72, 2.72, 2.72]}, "by_charge": {"+5": {"nearest_atoms_Å": {"O": [2.83, 2.87, 2.89, 3.13], "Ce": [2.71, 2.71, 2.73]}, "guest_off_its_site_Å": 1.47, "largest_move_of_a_host_atom_Å": 0.87, "the_cell's_moment_μB": 0, "highest_filled_orbital": {"eV": -0.12, "percent_on_the_guest": 0}, "lowest_empty_orbital": {"eV": 2.15, "percent_on_the_guest": 0}}, "+2": {"is_settled": false, "nearest_atoms_Å": {"O": [1.37, 2.73, 2.95, 3.11, 3.16, 3.19], "Ce": [2.55, 2.55, 2.57]}, "guest_off_its_site_Å": 1.09, "largest_move_of_a_host_atom_Å": 0.88, "percent_of_the_trapped_carrier_on_the_guest": 0}}}, "HSE06": {"moments_and_shares": "Hirshfeld's and Voronoi's, in our DFT code", "nearest_atoms_of_the_replaced_atom_Å": {"Ce": [2.35, 2.35, 2.35, 2.35], "O": [2.72, 2.72, 2.72, 2.72, 2.72, 2.72]}, "by_charge": {"+5": {"is_settled": false, "nearest_atoms_Å": {"O": [2.85, 2.89, 2.91, 3.12], "Ce": [2.7, 2.71, 2.73]}, "guest_off_its_site_Å": 1.47, "largest_move_of_a_host_atom_Å": 0.88, "the_cell's_moment_μB": 0, "highest_filled_orbital": {"eV": -0.14, "percent_on_the_guest": 0}, "lowest_empty_orbital": {"eV": 3.71, "percent_on_the_guest": 0}}}}, "DD-RSH-CAM": {"moments_and_shares": "Hirshfeld's and Voronoi's, in our DFT code", "nearest_atoms_of_the_replaced_atom_Å": {"Ce": [2.35, 2.35, 2.35, 2.35], "O": [2.72, 2.72, 2.72, 2.72, 2.72, 2.72]}, "by_charge": {"+5": {"is_settled": false, "nearest_atoms_Å": {"O": [1.37, 1.37, 2.85, 2.89, 2.91, 3.13], "Ce": [2.7, 2.7, 2.73]}, "guest_off_its_site_Å": 1.47, "largest_move_of_a_host_atom_Å": 0.89, "the_cell's_moment_μB": 0, "highest_filled_orbital": {"eV": -0.16, "percent_on_the_guest": 0}, "lowest_empty_orbital": {"eV": 5.2, "percent_on_the_guest": 0}}, "+2": {"is_settled": false, "nearest_atoms_Å": {"O": [2.75, 3.06, 3.13, 3.16, 3.23], "Ce": [2.52, 2.54, 2.56]}, "guest_off_its_site_Å": 0.98, "largest_move_of_a_host_atom_Å": 0.9, "the_cell's_moment_μB": 1, "moment_on_the_guest_μB": 0.0, "highest_filled_orbital": {"eV": 2.25, "percent_on_the_guest": 42}, "lowest_empty_orbital": {"eV": 5.18, "percent_on_the_guest": 5}}, "-3": {"is_settled": false, "nearest_atoms_Å": {"Ce": [2.31, 2.31, 2.31, 2.31], "O": [2.84, 2.84, 2.89, 2.89, 2.89, 2.89]}, "guest_off_its_site_Å": 0.0, "largest_move_of_a_host_atom_Å": 0.17, "the_cell's_moment_μB": 0, "highest_filled_orbital": {"eV": 3.15, "percent_on_the_guest": 41}, "lowest_empty_orbital": {"eV": 5.23, "percent_on_the_guest": 0}}}}}, "structure": {"host": {"relaxed_in": "r²SCAN", "relaxed_by": "our DFT code", "cell": {"a": 5.438}, "sites": [["Ce", "4a", 0, 0, 0], ["O", "8c", 0.25, 0.25, 0.25]], "starting_structure": "a measured one from the Crystallography Open Database"}, "defect_in_r²SCAN": {"supercell_vectors_Å": [[-2.719, 5.438, 8.156], [8.156, 5.438, 2.719], [-8.156, 5.438, -2.719]], "the_16_nearest_atoms_from_the_guest_by_charge_Å": {"+5": [["O", -0.59, 1.1, -0.61], ["O", 1.08, -0.61, -0.62], ["O", -0.63, -0.63, 1.07], ["Ce", -2.55, 0.68, 0.61], ["Ce", 0.64, 0.64, -2.56], ["Ce", 0.64, -2.58, 0.58], ["O", 1.88, -0.93, 1.89], ["O", -0.96, 1.93, 1.89], ["O", 1.91, 1.94, -0.98], ["O", 1.81, 1.82, 1.79], ["Ce", 0.52, 0.54, 3.19], ["Ce", 3.2, 0.56, 0.52], ["Ce", 0.55, 3.27, 0.49], ["O", -3.4, -0.82, -0.88], ["O", -0.82, -0.83, -3.47], ["O", -0.82, -3.58, -0.88]], "+2, not settled": [["O", -1.2, -0.39, 0.52], ["O", 0.51, -0.41, -1.2], ["Ce", 2.18, 1.17, -0.59], ["Ce", -0.87, -2.26, -0.81], ["Ce", -0.62, 1.15, 2.21], ["O", 0.76, 2.49, 0.81], ["O", -2.04, -0.58, -2.05], ["O", 0.71, 2.28, -2.0], ["O", -2.02, 2.3, 0.77], ["O", 0.63, -3.04, 0.73], ["O", 3.23, -0.38, 0.78], ["O", 0.69, -0.39, 3.32], ["Ce", 2.07, -1.86, 2.15], ["Ce", -0.74, 0.97, -3.32], ["Ce", -3.38, 0.96, -0.67], ["O", -2.01, 2.27, -2.01]]}}}, "notes": {"on all the methods": ["Charges from +5 to −3 were calculated, in a supercell of 60 atoms whose images lie 10.2 Å apart. There, at one mean-value k-point, away from Γ, VASP relaxed 73 defect structures with PBEsol, and then, with r²SCAN, the best at each charge that the defect held. A relaxation stops, often at its first step in the second functional, once it is predicted to gain under 4 meV more in the first or 8 meV in the second (16 after its first step), and that gain is counted. One that runs out of steps may have up to 50 meV left. The size correction (after Kumagai and Oba) uses a static permittivity of 28. Of the structures in PBEsol, 36 began from random distortions, at charges of +5, +3 and −3, and six of these came to no usable end. Where PBEsol left other forms near the best there, the lowest few were relaxed in r²SCAN too. Last, five in PBEsol began from the best structure of a nearby charge. That stage found no clearly lower state that is counted.", "With r²SCAN, VASP also ran the states that are stable or nearly so in a larger supercell, of 117 atoms whose images lie 12.8 Å apart, but not every run there finished and came to rest. So they all keep the first cell's energies.", "Much of the conduction-band bottom lies on Ce, whose 4f levels r²SCAN misplaces, so the defect's levels are less sure than usual. At a charge of +5 the correction for the cell's size is 1.3 eV. It takes the charge as a point, and hasn't been tested here at so high a charge, so what rests on that state is less sure than usual. No sure result came of the search for a distortion that traps an electron at a charge of +3, so a lower state at a charge of +2 may have been missed.", "Only the nearest neighbours are listed, so longer bonds may be left out.", "Every value leaves out spin–orbit coupling, which in r²SCAN narrows the host's gap by 0.07 eV (3%).", "The host was relaxed with its symmetry kept. On a coarser k-mesh that both codes took, VASP's gap with the supercell's PAW files differs from our DFT code's in HSE06 by −0.149 eV (−4.1%), and in DD-RSH-CAM by −0.248 eV (−4.8%). The conduction-band bottom is set by our DFT code's gap, so depths below it from VASP's cells would change by as much against VASP's own.", "DD-RSH-CAM's share of exact exchange comes from the electronic permittivity in r²SCAN, and wasn't made self-consistent. Fitted to the screening in the random-phase approximation on r²SCAN's bands, its inverse range is 1.46 Å⁻¹.", "The search can still miss a lower structure. In 91 settled defects of a random sample, twelve further random starting structures at each charge that they held lowered the least energy at some Fermi level by over 0.1 eV in 11, in r²SCAN's first supercell. The median of those falls was 0.4 eV (17% of the gap), and the largest 1.9 eV. Counting unstable charges too, 27 of 424 states fell by over 0.1 eV. This record's values include no such further random structures.", "To scale any error here, 0.1 eV is 2.8% of this crystal's gap in HSE06. The tests and other runs of ours that the methods' notes cite mostly used earlier builds of the programs."], "on r²SCAN": ["Aligned by the mean electrostatic potential, HSE06's valence-band top lies 0.56 eV below r²SCAN's, and its conduction-band bottom 0.91 eV above r²SCAN's, whose gap is 2.16 eV with the supercell's settings. Unless it is said below, a deep level stays put while those edges move, so its depth changes by that edge's shift.", "The level (+5/+4) isn't settled: at a charge of +4, its electron might trap itself in so polar a crystal, and no distortion that would trap it was calculated. It isn't known whether the defect can turn negative.", "At a charge of +3, it has 3 O at 1.35 to 2.67 Å, where O had 4 Ce at 2.35 Å and 6 O at 2.72 Å (of which 4 Ce are now 2.56 to 3.56 Å away and 3 O are now 3.23 to 3.47 Å away), and lies 1.1 Å off the site, and 2 O atoms have moved 0.8 to 0.9 Å towards the defect's site. At a charge of +2 the defect has the localised electron. 90% of its orbital is on one Ce. The Ce's 8 bonds to O, of 2.26 to 2.82 Å, lengthen by between 0.01 and 0.06 Å.", "These further numbers aren't settled. States at a charge of +1 and −3 aren't counted, since this method can't put a further, loosely held electron on the same footing as the trapped first one. If they are counted, then by r²SCAN's own states, at +5, +3, +2, +1, 0, −1, −2 and −3, without the trapped one, the metastable (+1/0) lies 0.38 eV below the conduction-band bottom, (+5/−3) lies 0.14 eV below the conduction-band bottom and (+2/+1) lies 1.05 eV inside the conduction band. A carrier in a wide orbital is counted from its band edge there, and moves with it from r²SCAN to HSE06. The energy of so spread an electron depends on the cell. At its one k-point, the perfect crystal's lowest empty level lies 0.05 eV above the conduction-band bottom. The distortion that traps the electron costs 0.42 eV, so that its light would peak at 2.64 eV. At a charge of +2 the search for a trapped electron found one that is bound by 0.57 eV, but its level reached the gap's other edge, where this method can't follow it. The distortion that traps the electron costs 0.36 eV, so that its light would peak at 2.70 eV. With a calculated band mass of 3.3 free-electron masses, a hydrogen-like model would bind the electron at a charge of +4 by roughly 1.4 eV, though it doesn't hold for so tight an orbit.", "Whether a charge more negative than +4 is stable isn't known, since that turns on an energy that this method can't give.", "These numbers aren't settled, and are only for information. With the Fermi level at the valence-band top, the formation energy came out at −6.72 eV or less at a charge of +4, −3.34 eV or less at +3, 0.05 eV at +2, 3.51 eV or less at +1, 7.08 eV or less at 0 and 11.86 eV at −1. A bound isn't a run's energy, but that of the next charge with a weakly bound carrier added. A localised carrier's energy is from an orbital of the distorted cell without it, and moves with its band edge from r²SCAN to HSE06.", "HSE06 often makes so wide a gap too narrow, by a few tenths of an eV or, in the widest, by over 2 eV, so levels may lie further from one edge or both than is given, and one just inside the true gap may be missed. The edges' error also passes into the formation energies of charged states, and of those with a shallow or localised carrier.", "The formation energies count from the elements at 0 K, and not from a real growth, since a compound that limits that is held out so that predictions can be checked on it. So they don't tell how readily the defect forms, and may be below zero."], "on HSE06": ["Our DFT code then relaxed the perfect cell and nine of the defect's structures in HSE06, on the same lattice. The perfect cell's atoms hardly moved. The valence-band top is the perfect cell's highest level, moved by HSE06's step from its k-point to the true top, and the gap of 3.6 eV is HSE06's by our DFT code.", "At each structure's end our DFT code searched for a lower electronic state, with the net spin free. The atoms were held in that search, so it can miss a state that is lower only once they have moved. At a charge of +1 the state that counts is that search's, with opposed moments and no net spin, and lies 0.40 eV below the state with no net spin from which the search began, which is part of its gain on relaxing. At a charge of −1 the state that counts is that search's, with opposed moments and no net spin, and lies 0.53 eV below the state with no net spin from which the search began, which is part of its gain on relaxing. At a charge of −3 the state that counts is that search's, with opposed moments and no net spin, and lies 0.20 eV below the state with no net spin from which the search began, which is part of its gain on relaxing.", "At a charge of −3 the defect was also relaxed from the structure and spin that it has in DD-RSH-CAM, which gave no clearly lower state that it holds tightly.", "As the Fermi level rises through the gap, the defect's charge seems to go from +5 to +4, then +3, then +2, then +1, then 0. (+5/+4) isn't settled: at a charge of +4, its electron might trap itself in so polar a crystal, and no distortion that would trap it was calculated. (+4/+3) isn't settled: at a charge of +4, its electron might trap itself in so polar a crystal, and no distortion that would trap it was calculated. (+3/+2) isn't settled: at a charge of +3, a further electron may well be held like the one before it, but this method can't show by how much. (+2/+1) isn't settled: at a charge of +2, a further electron may well be held like the one before it, but this method can't show by how much. (+1/0) isn't settled: at a charge of +1, a further electron may well be held like the one before it, but this method can't show by how much. It isn't known whether the defect can turn negative.", "Counting from the valence-band top, the study from r²SCAN's energies, in the same gap, has (+5/+4) not settled; (+4/+3) not settled; (+3/+2) not settled; (+2/+1) not settled; (+1/0) not settled. That study's energy at a charge of +2 isn't plain r²SCAN's, whose self-interaction tends to spread a carrier. The trapped electron's energy is taken from its orbital, as calculated in the same structure without that carrier. Not all of that study's levels are settled.", "The defect's own relaxation in HSE06 gained 0.08 eV at +5, 0.12 eV at +3, 0.17 eV at +2, 0.67 eV at +1, 0.02 eV at 0, 0.68 eV at −1 and 0.50 eV at −3. With self-interaction taken out, the study in r²SCAN traps an electron 0.57 eV from the conduction-band bottom, at a charge of +2. Methods can differ by half an eV or more on such a carrier, even on one structure.", "These further numbers aren't settled. By HSE06's own states, at +5, +3, +2, +1, 0, −1 and −3, the metastable (+3/+2) lies 0.78 eV below the conduction-band bottom, (+5/+2) lies 0.05 eV below the conduction-band bottom, (+2/+1) lies 0.74 eV inside the conduction band and (+1/0) lies 1.89 eV inside the conduction band.", "HSE06 often makes so wide a gap too narrow, by a few tenths of an eV or, in the widest, by over 2 eV, so levels may lie further from one edge or both than is given, and one just inside the true gap may be missed."], "on DD-RSH-CAM": ["Our DFT code then relaxed the perfect cell and eight of the defect's structures in DD-RSH-CAM, on the same lattice. The perfect cell's atoms hardly moved. The valence-band top is the perfect cell's highest level, moved by DD-RSH-CAM's step from its k-point to the true top, and the gap of 5.1 eV is DD-RSH-CAM's by our DFT code. DD-RSH-CAM's share of exact exchange falls from 100% at short range to 15% at long range, which is the inverse of the crystal's electronic permittivity, and is half way between at 0.3 Å. Where a band edge is made of f levels, DD-RSH-CAM's gap can be far too wide. In our tests of CeO₂ and ThO₂, whose f shells are empty, it is 5.0 and 7.3 eV, where HSE06 gives 3.6 and 6.1.", "At each structure's end our DFT code searched for a lower electronic state, with the net spin free. The atoms were held in that search, so it can miss a state that is lower only once they have moved. At a charge of +1 the state that counts is that search's, with opposed moments and no net spin, and lies 0.69 eV below the state with no net spin from which the search began, which is part of its gain on relaxing. At a charge of −1 the state that counts is that search's, with opposed moments and no net spin, and lies 0.38 eV below the state with no net spin from which the search began, which is part of its gain on relaxing.", "As the Fermi level rises through the gap, the defect's charge seems to go from +5 to +2, then −3. (+5/+2) isn't settled: at a charge of +4, its electron might trap itself in so polar a crystal, and no distortion that would trap it was calculated. Whatever that state's energy, the charges +5 and +3 cross 4.49 eV above the valence-band top and 0.64 eV below the conduction-band bottom. The charge of +2 may not be stable at all, since the state at a charge of +4 may lie lower. (+2/−3) isn't settled: at a charge of 0, its electron might trap itself in so polar a crystal, and no distortion that would trap it was calculated. The charge of +2 may not be stable at all, since the state at a charge of −2 may lie lower. The charge of −3 may not be stable at all, since the state at a charge of 0 may lie lower.", "Counting from the valence-band top, the study from r²SCAN's energies, in HSE06's gap of 3.6 eV, has (+5/+4) not settled; (+4/+3) not settled; (+3/+2) not settled; (+2/+1) not settled; (+1/0) not settled. That study's energy at a charge of +2 isn't plain r²SCAN's, whose self-interaction tends to spread a carrier. The trapped electron's energy is taken from its orbital, as calculated in the same structure without that carrier. Not all of that study's levels are settled.", "At a charge of −3, it has 4 Ce at 2.31 Å and 6 O at 2.84 to 2.89 Å, where O had 4 Ce at 2.35 Å and 6 O at 2.72 Å. At a charge of +5, it has 3 O at 1.37 Å, where O had 4 Ce at 2.35 Å and 6 O at 2.72 Å (of which 4 Ce are now 2.70 to 4.01 Å away and 3 O are now 3.62 to 3.82 Å away), and lies 1.5 Å off the site, and 3 O atoms have moved 0.9 Å towards the defect's site.", "At a charge of +1 it can rearrange, but the best such structure that was found misses being stable by 0.30 eV where it comes nearest: it has 5 O at 1.25 to 2.82 Å and 2 Ce at 2.51 Å, where O had 4 Ce at 2.35 Å and 6 O at 2.72 Å (of which 2 Ce are now 2.81 to 2.84 Å away and 1 O is now 3.15 Å away), and lies 0.5 Å off the site, and one O atom has moved 0.9 Å towards the defect's site.", "With self-interaction taken out, the study in r²SCAN traps an electron 0.57 eV from the conduction-band bottom, at a charge of +2. Methods can differ by half an eV or more on such a carrier, even on one structure.", "The following capture's numbers are only for information, and aren't settled, since one of its two states isn't counted as stable. At a charge of +1 the defect can capture a hole from the valence-band top, which frees 4.96 eV. The atoms then move, by 12.8 amu^½ Å in mass-weighted distance, and give 2.23 eV to phonons, so the emission peaks at 2.72 eV. Of that relaxation, 0.30 eV is the correction for the cell's size, mostly for the ions' polarisation beyond it. The motion and its forces are only those within the cell. Any error in DD-RSH-CAM's gap passes into these energies. So this capture's relaxation may include a step from one well to another, which one pair of parabolas doesn't describe, and no phonon energy, Huang–Rhys factor, barrier or width is given. This capture is at the level (+2/+1), 4.96 eV above the valence-band top and 0.18 eV below the conduction-band bottom. That isn't among the levels above, since the state at a charge of +1 misses being stable by 0.30 eV where it comes nearest. In that state, it has 5 O at 1.25 to 2.82 Å and 2 Ce at 2.51 Å, where O had 4 Ce at 2.35 Å and 6 O at 2.72 Å (of which 2 Ce are now 2.81 to 2.84 Å away and 1 O is now 3.15 Å away), and lies 0.5 Å off the site, and one O atom has moved 0.9 Å towards the defect's site.", "These further numbers aren't settled. By DD-RSH-CAM's own states, at +5, +3, +2, +1, 0, −1 and −3, (+5/+2) lies 1.05 eV below the conduction-band bottom, (+2/−3) lies 0.48 eV below the conduction-band bottom and (+1/0) lies 0.96 eV inside the conduction band."]}, "run_times": ["HSE06 single point, with a search for lower states, in our DFT code (60 atoms): 368 s on 8 vCPUs (AMD EPYC).", "HSE06 relaxation, with a search for lower states, in our DFT code, 10 runs (60 atoms): 388 to 5,913 s each on 8 vCPUs (AMD EPYC, Intel Xeon).", "HSE06 band edges of the host in our DFT code (3 atoms): 9 s on 16 vCPUs (AMD EPYC).", "DD-RSH-CAM single point, with a search for lower states, in our DFT code, 2 runs (60 atoms): 804 to 1,604 s each on 8 vCPUs (AMD EPYC).", "DD-RSH-CAM relaxation, with a search for lower states, in our DFT code, 10 runs (60 atoms): 564 to 20,429 s each on 8 vCPUs (AMD EPYC, Intel Xeon).", "DD-RSH-CAM band edges of the host in our DFT code (3 atoms): 10 s on 16 vCPUs (AMD EPYC).", "HSE06 single point of a reference in our DFT code, 2 runs (2 to 12 atoms): 10 to 20 s each on 8 vCPUs (AMD EPYC).", "r²SCAN single point, with a search for lower states, in our DFT code, 3 runs (60 atoms): 41 to 96 s each on 8 vCPUs (AMD EPYC, Intel Xeon).", "r²SCAN single point of a reference in our DFT code, 2 runs (2 to 12 atoms): 4 to 9 s each on 8 vCPUs (AMD EPYC)."]}